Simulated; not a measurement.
{"series": "on hydroxylated monoclinic HfO₂(-111), with 2.3 terminal OH and 2.3 bridging OH per nm²: ZnL₂ binds at O–H and loses L as HL", "what_changes": "the ligand L", "about": "These values are gathered from the members' own records, and the series may have further members that aren't given here. A pair of members is compared in the methods that have both. The methods disagree on it if two put it in opposite orders, each by more than any stated margin, and it's otherwise too close to tell if one is within that margin. Signs are counted likewise. A percentage is null where the mean size is within the margin. Agreement between methods doesn't show that they're right.", "quantities": [{"quantity": "the barrier from the lowest earlier minimum on the surface to the saddle, in eV", "methods_and_checks": ["Plane-wave PAW DFT on slabs in VASP 6.6.1, with no zero-point terms. A learned potential proposed the structures, r²SCAN+rVV10 converged them, and any other method is a single point on those. This sort of step missed our check against measurements. Against 4 measured apparent activation energies, of silanes with silica's OH and of water with Al–CH₃, with zero-point terms added, r²SCAN+rVV10 was off by 0.27 eV on average (31% of their mean size), and too low in 2. On the same structures the error was 0.26 eV (30%) in HSE06-D3(BJ), 0.28 eV (33%) in rev-vdW-DF2, 0.48 eV (56%) in RPBE. Of 5 differences over 0.3 eV between those cases, r²SCAN+rVV10 had the right sign in 3, and was off by 0.45 eV (55%) on average. One reference was measured in supercritical CO₂, and one is our slope through two measured rates. No barrier of a metal precursor, or on a nitride, was checked. As a rough test of energies, one molecule's ligand exchanges in r²SCAN+rVV10 released this share of a whole cycle's measured heat, which includes the film's condensation: 72% for Al₂O₃. These checks, and any counts of repeated searches, are from calculations in our DFT code, another code. On our DFT code's structures for 81 cases, VASP's barriers and energies differed from that code's by a mean 0.016 eV in r²SCAN+rVV10 (1.4% of their mean size), by 0.009 eV or less in HSE06-D3(BJ) and RPBE (under 1%), and by 0.031 eV in rev-vdW-DF2 (3%). In the 38 quickest of 64 cases that were repeated whole, r²SCAN+rVV10's values differed by a median 0.013 eV (1%). But three of those searches ended with another path or site, and had values up to fourfold, or 1.5 eV, apart. RPBE has no dispersion term, so can put a state that dispersion binds, as it does a large adsorbed molecule, far too high. The methods' agreement is therefore also counted without it."], "members": [{"member": "Cl", "note": "Its own record lists a doubt. Its largest rise ends at a product far above its lowest.", "r²SCAN+rVV10": 2.29, "HSE06-D3(BJ)": 2.38, "rev-vdW-DF2": 2.11, "RPBE": 2.11}, {"member": "Me", "r²SCAN+rVV10": 0.94, "HSE06-D3(BJ)": 1.05, "rev-vdW-DF2": 0.85, "RPBE": 0.79}], "agreement": {"margin": 0.03, "all methods but RPBE": {"on_each_member's_sign": {"agree": 2, "disagree": 0}, "on_each_pair's_order": {"agree": 1, "disagree": 0}}, "all methods": {"on_each_member's_sign": {"agree": 2, "disagree": 0}, "on_each_pair's_order": {"agree": 1, "disagree": 0}}, "HSE06-D3(BJ) against r²SCAN+rVV10": {"on_each_member's_sign": {"agree": 2, "disagree": 0}, "on_each_pair's_order": {"agree": 1, "disagree": 0}, "mean_difference": 0.1, "mean_absolute_difference_as_percent_of_the_mean_size": 6.2, "mean_absolute_difference_in_changes_between_members_as_percent_of_their_mean_size": 1.5}, "rev-vdW-DF2 against r²SCAN+rVV10": {"on_each_member's_sign": {"agree": 2, "disagree": 0}, "on_each_pair's_order": {"agree": 1, "disagree": 0}, "mean_difference": -0.135, "mean_absolute_difference_as_percent_of_the_mean_size": 8.4, "mean_absolute_difference_in_changes_between_members_as_percent_of_their_mean_size": 6.7}, "RPBE against r²SCAN+rVV10": {"on_each_member's_sign": {"agree": 2, "disagree": 0}, "on_each_pair's_order": {"agree": 1, "disagree": 0}, "mean_difference": -0.165, "mean_absolute_difference_as_percent_of_the_mean_size": 10.2, "mean_absolute_difference_in_changes_between_members_as_percent_of_their_mean_size": 2.2}}}, {"quantity": "the largest rise on the whole way from the reactants to the products, any desorption included, in eV", "methods_and_checks": ["Plane-wave PAW DFT on slabs in VASP 6.6.1, with no zero-point terms. A learned potential proposed the structures, r²SCAN+rVV10 converged them, and any other method is a single point on those. This sort of step missed our check against measurements. Against 4 measured apparent activation energies, of silanes with silica's OH and of water with Al–CH₃, with zero-point terms added, r²SCAN+rVV10 was off by 0.27 eV on average (31% of their mean size), and too low in 2. On the same structures the error was 0.26 eV (30%) in HSE06-D3(BJ), 0.28 eV (33%) in rev-vdW-DF2, 0.48 eV (56%) in RPBE. Of 5 differences over 0.3 eV between those cases, r²SCAN+rVV10 had the right sign in 3, and was off by 0.45 eV (55%) on average. One reference was measured in supercritical CO₂, and one is our slope through two measured rates. No barrier of a metal precursor, or on a nitride, was checked. As a rough test of energies, one molecule's ligand exchanges in r²SCAN+rVV10 released this share of a whole cycle's measured heat, which includes the film's condensation: 72% for Al₂O₃. These checks, and any counts of repeated searches, are from calculations in our DFT code, another code. On our DFT code's structures for 81 cases, VASP's barriers and energies differed from that code's by a mean 0.016 eV in r²SCAN+rVV10 (1.4% of their mean size), by 0.009 eV or less in HSE06-D3(BJ) and RPBE (under 1%), and by 0.031 eV in rev-vdW-DF2 (3%). In the 38 quickest of 64 cases that were repeated whole, r²SCAN+rVV10's values differed by a median 0.013 eV (1%). But three of those searches ended with another path or site, and had values up to fourfold, or 1.5 eV, apart. RPBE has no dispersion term, so can put a state that dispersion binds, as it does a large adsorbed molecule, far too high. The methods' agreement is therefore also counted without it."], "members": [{"member": "Cl", "note": "Its own record lists a doubt. Its largest rise ends at a product far above its lowest.", "r²SCAN+rVV10": 2.94, "HSE06-D3(BJ)": 3.0, "rev-vdW-DF2": 2.63, "RPBE": 2.11}, {"member": "Me", "r²SCAN+rVV10": 0.94, "HSE06-D3(BJ)": 1.05, "rev-vdW-DF2": 0.85, "RPBE": 1.13}], "agreement": {"margin": 0.03, "all methods but RPBE": {"on_each_member's_sign": {"agree": 2, "disagree": 0}, "on_each_pair's_order": {"agree": 1, "disagree": 0}}, "all methods": {"on_each_member's_sign": {"agree": 2, "disagree": 0}, "on_each_pair's_order": {"agree": 1, "disagree": 0}}, "HSE06-D3(BJ) against r²SCAN+rVV10": {"on_each_member's_sign": {"agree": 2, "disagree": 0}, "on_each_pair's_order": {"agree": 1, "disagree": 0}, "mean_difference": 0.085, "mean_absolute_difference_as_percent_of_the_mean_size": 4.4, "mean_absolute_difference_in_changes_between_members_as_percent_of_their_mean_size": 2.5}, "rev-vdW-DF2 against r²SCAN+rVV10": {"on_each_member's_sign": {"agree": 2, "disagree": 0}, "on_each_pair's_order": {"agree": 1, "disagree": 0}, "mean_difference": -0.2, "mean_absolute_difference_as_percent_of_the_mean_size": 10.3, "mean_absolute_difference_in_changes_between_members_as_percent_of_their_mean_size": 11.0}, "RPBE against r²SCAN+rVV10": {"on_each_member's_sign": {"agree": 2, "disagree": 0}, "on_each_pair's_order": {"agree": 1, "disagree": 0}, "mean_difference": -0.32, "mean_absolute_difference_as_percent_of_the_mean_size": 26.3, "mean_absolute_difference_in_changes_between_members_as_percent_of_their_mean_size": 51.0}}}, {"quantity": "the saddle's energy from the gas, in eV", "methods_and_checks": ["Plane-wave PAW DFT on slabs in VASP 6.6.1, with no zero-point terms. A learned potential proposed the structures, r²SCAN+rVV10 converged them, and any other method is a single point on those. This sort of step missed our check against measurements. Against 4 measured apparent activation energies, of silanes with silica's OH and of water with Al–CH₃, with zero-point terms added, r²SCAN+rVV10 was off by 0.27 eV on average (31% of their mean size), and too low in 2. On the same structures the error was 0.26 eV (30%) in HSE06-D3(BJ), 0.28 eV (33%) in rev-vdW-DF2, 0.48 eV (56%) in RPBE. Of 5 differences over 0.3 eV between those cases, r²SCAN+rVV10 had the right sign in 3, and was off by 0.45 eV (55%) on average. One reference was measured in supercritical CO₂, and one is our slope through two measured rates. No barrier of a metal precursor, or on a nitride, was checked. As a rough test of energies, one molecule's ligand exchanges in r²SCAN+rVV10 released this share of a whole cycle's measured heat, which includes the film's condensation: 72% for Al₂O₃. These checks, and any counts of repeated searches, are from calculations in our DFT code, another code. On our DFT code's structures for 81 cases, VASP's barriers and energies differed from that code's by a mean 0.016 eV in r²SCAN+rVV10 (1.4% of their mean size), by 0.009 eV or less in HSE06-D3(BJ) and RPBE (under 1%), and by 0.031 eV in rev-vdW-DF2 (3%). In the 38 quickest of 64 cases that were repeated whole, r²SCAN+rVV10's values differed by a median 0.013 eV (1%). But three of those searches ended with another path or site, and had values up to fourfold, or 1.5 eV, apart. RPBE has no dispersion term, so can put a state that dispersion binds, as it does a large adsorbed molecule, far too high. The methods' agreement is therefore also counted without it."], "members": [{"member": "Cl", "note": "Its own record lists a doubt. Its largest rise ends at a product far above its lowest.", "r²SCAN+rVV10": -0.35, "HSE06-D3(BJ)": -0.29, "rev-vdW-DF2": -0.01, "RPBE": 1.25}, {"member": "Me", "r²SCAN+rVV10": -0.45, "HSE06-D3(BJ)": -0.4, "rev-vdW-DF2": -0.05, "RPBE": 1.13}], "agreement": {"margin": 0.03, "all methods but RPBE": {"on_each_member's_sign": {"agree": 1, "disagree": 0, "too_close_to_tell": 1}, "on_each_pair's_order": {"agree": 1, "disagree": 0}}, "all methods": {"on_each_member's_sign": {"agree": 0, "disagree": 2}, "on_each_pair's_order": {"agree": 1, "disagree": 0}}, "HSE06-D3(BJ) against r²SCAN+rVV10": {"on_each_member's_sign": {"agree": 2, "disagree": 0}, "on_each_pair's_order": {"agree": 1, "disagree": 0}, "mean_difference": 0.055, "mean_absolute_difference_as_percent_of_the_mean_size": 13.7, "mean_absolute_difference_in_changes_between_members_as_percent_of_their_mean_size": 10.0}, "rev-vdW-DF2 against r²SCAN+rVV10": {"on_each_member's_sign": {"agree": 1, "disagree": 0, "too_close_to_tell": 1}, "on_each_pair's_order": {"agree": 1, "disagree": 0}, "mean_difference": 0.37, "mean_absolute_difference_as_percent_of_the_mean_size": 92.5, "mean_absolute_difference_in_changes_between_members_as_percent_of_their_mean_size": 60.0}, "RPBE against r²SCAN+rVV10": {"on_each_member's_sign": {"agree": 0, "disagree": 2}, "on_each_pair's_order": {"agree": 1, "disagree": 0}, "mean_difference": 1.59, "mean_absolute_difference_as_percent_of_the_mean_size": 397.5, "mean_absolute_difference_in_changes_between_members_as_percent_of_their_mean_size": 20.0}}}, {"quantity": "the adsorption energy, in eV", "methods_and_checks": ["Plane-wave PAW DFT on slabs in VASP 6.6.1, with no zero-point terms. A learned potential proposed the structures, r²SCAN+rVV10 converged them, and any other method is a single point on those. This sort of step missed our check against measurements. Against 4 measured apparent activation energies, of silanes with silica's OH and of water with Al–CH₃, with zero-point terms added, r²SCAN+rVV10 was off by 0.27 eV on average (31% of their mean size), and too low in 2. On the same structures the error was 0.26 eV (30%) in HSE06-D3(BJ), 0.28 eV (33%) in rev-vdW-DF2, 0.48 eV (56%) in RPBE. Of 5 differences over 0.3 eV between those cases, r²SCAN+rVV10 had the right sign in 3, and was off by 0.45 eV (55%) on average. One reference was measured in supercritical CO₂, and one is our slope through two measured rates. No barrier of a metal precursor, or on a nitride, was checked. As a rough test of energies, one molecule's ligand exchanges in r²SCAN+rVV10 released this share of a whole cycle's measured heat, which includes the film's condensation: 72% for Al₂O₃. These checks, and any counts of repeated searches, are from calculations in our DFT code, another code. On our DFT code's structures for 81 cases, VASP's barriers and energies differed from that code's by a mean 0.016 eV in r²SCAN+rVV10 (1.4% of their mean size), by 0.009 eV or less in HSE06-D3(BJ) and RPBE (under 1%), and by 0.031 eV in rev-vdW-DF2 (3%). In the 38 quickest of 64 cases that were repeated whole, r²SCAN+rVV10's values differed by a median 0.013 eV (1%). But three of those searches ended with another path or site, and had values up to fourfold, or 1.5 eV, apart. RPBE has no dispersion term, so can put a state that dispersion binds, as it does a large adsorbed molecule, far too high. The methods' agreement is therefore also counted without it."], "members": [{"member": "Cl", "note": "Its own record lists a doubt. Its largest rise ends at a product far above its lowest.", "r²SCAN+rVV10": -2.64, "HSE06-D3(BJ)": -2.67, "rev-vdW-DF2": -2.12, "RPBE": -0.86}, {"member": "Me", "note": "In its adsorbed state a bond of the surface's own has already changed.", "r²SCAN+rVV10": -1.38, "HSE06-D3(BJ)": -1.45, "rev-vdW-DF2": -0.9, "RPBE": 0.34}], "agreement": {"margin": 0.03, "all methods but RPBE": {"on_each_member's_sign": {"agree": 2, "disagree": 0}, "on_each_pair's_order": {"agree": 1, "disagree": 0}}, "all methods": {"on_each_member's_sign": {"agree": 1, "disagree": 1}, "on_each_pair's_order": {"agree": 1, "disagree": 0}}, "HSE06-D3(BJ) against r²SCAN+rVV10": {"on_each_member's_sign": {"agree": 2, "disagree": 0}, "on_each_pair's_order": {"agree": 1, "disagree": 0}, "mean_difference": -0.05, "mean_absolute_difference_as_percent_of_the_mean_size": 2.5, "mean_absolute_difference_in_changes_between_members_as_percent_of_their_mean_size": 3.2}, "rev-vdW-DF2 against r²SCAN+rVV10": {"on_each_member's_sign": {"agree": 2, "disagree": 0}, "on_each_pair's_order": {"agree": 1, "disagree": 0}, "mean_difference": 0.5, "mean_absolute_difference_as_percent_of_the_mean_size": 24.9, "mean_absolute_difference_in_changes_between_members_as_percent_of_their_mean_size": 3.2}, "RPBE against r²SCAN+rVV10": {"on_each_member's_sign": {"agree": 1, "disagree": 1}, "on_each_pair's_order": {"agree": 1, "disagree": 0}, "mean_difference": 1.75, "mean_absolute_difference_as_percent_of_the_mean_size": 87.1, "mean_absolute_difference_in_changes_between_members_as_percent_of_their_mean_size": 4.8}}}, {"quantity": "the reaction energy, in eV", "methods_and_checks": ["Plane-wave PAW DFT on slabs in VASP 6.6.1, with no zero-point terms. A learned potential proposed the structures, r²SCAN+rVV10 converged them, and any other method is a single point on those. This sort of step missed our check against measurements. Against 4 measured apparent activation energies, of silanes with silica's OH and of water with Al–CH₃, with zero-point terms added, r²SCAN+rVV10 was off by 0.27 eV on average (31% of their mean size), and too low in 2. On the same structures the error was 0.26 eV (30%) in HSE06-D3(BJ), 0.28 eV (33%) in rev-vdW-DF2, 0.48 eV (56%) in RPBE. Of 5 differences over 0.3 eV between those cases, r²SCAN+rVV10 had the right sign in 3, and was off by 0.45 eV (55%) on average. One reference was measured in supercritical CO₂, and one is our slope through two measured rates. No barrier of a metal precursor, or on a nitride, was checked. As a rough test of energies, one molecule's ligand exchanges in r²SCAN+rVV10 released this share of a whole cycle's measured heat, which includes the film's condensation: 72% for Al₂O₃. These checks, and any counts of repeated searches, are from calculations in our DFT code, another code. On our DFT code's structures for 81 cases, VASP's barriers and energies differed from that code's by a mean 0.016 eV in r²SCAN+rVV10 (1.4% of their mean size), by 0.009 eV or less in HSE06-D3(BJ) and RPBE (under 1%), and by 0.031 eV in rev-vdW-DF2 (3%). In the 38 quickest of 64 cases that were repeated whole, r²SCAN+rVV10's values differed by a median 0.013 eV (1%). But three of those searches ended with another path or site, and had values up to fourfold, or 1.5 eV, apart. RPBE has no dispersion term, so can put a state that dispersion binds, as it does a large adsorbed molecule, far too high. The methods' agreement is therefore also counted without it."], "members": [{"member": "Cl", "note": "Its own record lists a doubt. Its largest rise ends at a product far above its lowest.", "r²SCAN+rVV10": -0.23, "HSE06-D3(BJ)": -0.23, "rev-vdW-DF2": 0.01, "RPBE": 0.65}, {"member": "Me", "r²SCAN+rVV10": -1.57, "HSE06-D3(BJ)": -1.49, "rev-vdW-DF2": -1.23, "RPBE": -0.48}], "agreement": {"margin": 0.03, "all methods but RPBE": {"on_each_member's_sign": {"agree": 1, "disagree": 0, "too_close_to_tell": 1}, "on_each_pair's_order": {"agree": 1, "disagree": 0}}, "all methods": {"on_each_member's_sign": {"agree": 1, "disagree": 1}, "on_each_pair's_order": {"agree": 1, "disagree": 0}}, "HSE06-D3(BJ) against r²SCAN+rVV10": {"on_each_member's_sign": {"agree": 2, "disagree": 0}, "on_each_pair's_order": {"agree": 1, "disagree": 0}, "mean_difference": 0.04, "mean_absolute_difference_as_percent_of_the_mean_size": 4.4, "mean_absolute_difference_in_changes_between_members_as_percent_of_their_mean_size": 6.0}, "rev-vdW-DF2 against r²SCAN+rVV10": {"on_each_member's_sign": {"agree": 1, "disagree": 0, "too_close_to_tell": 1}, "on_each_pair's_order": {"agree": 1, "disagree": 0}, "mean_difference": 0.29, "mean_absolute_difference_as_percent_of_the_mean_size": 32.2, "mean_absolute_difference_in_changes_between_members_as_percent_of_their_mean_size": 7.5}, "RPBE against r²SCAN+rVV10": {"on_each_member's_sign": {"agree": 1, "disagree": 1}, "on_each_pair's_order": {"agree": 1, "disagree": 0}, "mean_difference": 0.985, "mean_absolute_difference_as_percent_of_the_mean_size": 109.4, "mean_absolute_difference_in_changes_between_members_as_percent_of_their_mean_size": 15.7}}}]}